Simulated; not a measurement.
{"formula": "Sn(SCN)F", "space_group": "Pnma", "property": "band gap under pressure", "method": {"name": "r²SCAN+rVV10, from cells of slightly less and more volume with the shape and atoms relaxed, at 0 K", "program": "dft", "known_error": "In our tests of r²SCAN on nine mostly stiff crystals without moments, the gap's dE/d ln V was on average 1.0 eV from the measured one and its dE/dP 7 meV per GPa, though a soft crystal's error per GPa can be many times that."}, "notes": ["Its molecules, chains or layers are only weakly bound to one another, so the modulus, and any slope per GPa, is rough.", "The slopes leave out spin–orbit coupling, which can change them.", "The remaining notes are on the crystal's structure and ground state.", "The gap in r²SCAN+rVV10 is typically 20 to 30% too narrow, by our tests."], "structure": {"cell": {"a": 7.601, "b": 4.292, "c": 11.903}, "sites": [["Sn", "4c", 0.1329, 0.25, 0.1013], ["C", "4c", 0.4314, 0.25, 0.8929], ["N", "4c", 0.3145, 0.25, 0.9575], ["S", "4c", 0.0862, 0.25, 0.7002], ["F", "4c", 0.4215, 0.25, 0.5272]], "relaxed_in": "r²SCAN+rVV10", "starting_structure": "a calculated one from the Materials Project"}, "values": {"gap_slope_with_pressure_meV_per_GPa": -112, "gap_slope_with_log_volume_eV": 1.81, "least_direct_gap_slope_with_log_volume_eV": 3.11, "hydrostatic_bulk_modulus_GPa": 16.1}, "ground_state": {"method": "r²SCAN+rVV10", "program": "dft", "energy_above_hull_meV_per_atom": 246, "band_gap_eV": 2.96, "band_gap_with_spin_orbit_eV": 2.94, "magnetic_order": "none"}, "notes_on_the_results": {"notes": ["With 2% less and more volume (steps of 0.02 in ln V), and the shape and atoms relaxed, the pressure changes by +0.35 and −0.30 GPa, which is a bulk modulus of 16.1 GPa. Each 1% of volume changes a by 0.02%, b by 0.19% and c by 0.79%.", "The r²SCAN+rVV10 gap changes by −36 meV when squeezed and by +36 meV when stretched, so dE/d ln V is 1.81 eV and dE/dP is −112.3 meV per GPa.", "The least direct gap changes by −61 meV when squeezed and by +63 meV when stretched, so its dE/d ln V is 3.11 eV and its dE/dP is −192.9 meV per GPa."]}, "run_times": {"this_property": ["r²SCAN+rVV10 relaxation in a fixed cell, 6 runs (20 atoms, 120 k-points): from 11 s (1 step) to 24 s (6 steps) on 16 vCPUs (AMD EPYC), summing to 1.8 min.", "r²SCAN+rVV10 single point with band energies, 3 runs (20 atoms, 30 k-points, bands at 30 k-points): 9 to 18 s each on 16 vCPUs, summing to 36 s.", "Together these used 38 vCPU-minutes."]}}